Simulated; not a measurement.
{"formula": "Ca2Rh4PtB4", "space_group": "Fmmm", "property": "electric field gradients and quadrupole couplings", "method": {"name": "r²SCAN", "program": "dft", "known_error": "These runs use's own PAW data, which differ from the ground state's."}, "notes": ["The gradients are for atoms at rest. Vzz is the tensor's principal value of largest size. A coupling is the size of eQVzz/h, for the isotope's tabulated quadrupole moment Q (Stone, IAEA, INDC(NDS)-0833, 2021). A site's number counts its element's sites in the structure's order.", "Spin–orbit coupling is left out, which can move the gradients at and beside Pt. In our tests it moved some heavy elements' by next to nothing, and Bi's in Bi₂Se₃ by over half.", "We haven't compared a gradient at Pt with measurement, so the known error doesn't cover it."], "caution": "Some of these results are doubtful; see the notes after them.", "structure": {"cell": {"a": 5.496, "b": 9.764, "c": 11.269}, "sites": [["Ca", "8i", 0, 0, 0.3567], ["Rh", "8e", 0.25, 0.25, 0], ["Rh", "8f", 0.25, 0.25, 0.25], ["Pt", "4a", 0, 0, 0], ["B", "16m", 0, 0.1631, 0.1313]], "relaxed_in": "r²SCAN", "starting_structure": "a calculated one, made by putting other elements into a structure from the Materials Project or the Crystallography Open Database and relaxing it with the learned potential PET-OMat"}, "values": {"sites": {"Ca": {"Vzz_1e21_V_per_m2": -3.07, "asymmetry": 0.79, "isotope": "43Ca", "quadrupole_coupling_size_MHz": 3.03, "highest_NQR_line_MHz": 0.605}, "Rh1": {"Vzz_1e21_V_per_m2": 5.97, "asymmetry": 0.05}, "Rh2": {"Vzz_1e21_V_per_m2": 8.54, "asymmetry": 0.22}, "Pt": {"Vzz_1e21_V_per_m2": 24.2, "asymmetry": 0.6, "Vzz_axis": "along a"}, "B": {"Vzz_1e21_V_per_m2": 0.76, "asymmetry": 0.65, "isotope": "11B", "quadrupole_coupling_size_MHz": 0.742, "highest_NQR_line_MHz": 0.396}}}, "ground_state": {"method": "r²SCAN", "program": "dft", "energy_above_hull_meV_per_atom": 0, "magnetic_order": "none"}, "notes_on_the_results": {"notes": ["By Löwdin's projections in the DFT code, Pt's d orbitals hold 8.73 electrons, and dxy + dx²−y² − (dxz + dyz)/2 − dz² is −0.29, with z along the axis of Vzz. These counts move charge from anions to cations, so they compare only between sites with like neighbours, and to about 0.03 electron. A positive imbalance makes Vzz more positive, but uneven p orbitals, which aren't counted, often outweigh it.", "The gradient at Pt is what is left of large parts that cancel.", "At Ca, Rh1, Rh2 and B, a coarser mesh of k-points may change the gradient by up to a quarter, or by 0.04 × 10²¹ V/m² where it is small."]}, "run_times": {"this_property": ["r²SCAN single point with electric field gradients (11 atoms, 1,372 k-points): 61 s on 4 vCPUs (Intel Xeon).", "r²SCAN single point with electric field gradients on a coarser k-mesh as a check (11 atoms, 9×9×9 k-mesh): 43 s on 4 vCPUs (Intel Xeon).", "r²SCAN single point (11 atoms, 9×9×9 k-mesh): 13 s on 16 vCPUs (AMD EPYC).", "Together these used 10 vCPU-minutes."]}}